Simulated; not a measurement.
{"formula": "Rb2Mg3GeAs4", "space_group": "C222", "property": "refractive index and optical absorption", "method": {"name": "r²SCAN+rVV10 by independent particles, moved to HSE06's gap, without excitons, local fields, phonons or spin–orbit coupling", "program": "dft", "known_error": "In our tests on 54 crystals with direct gaps over 1.2 eV, it missed the refractive index measured below the gap by 3% on average, while Abbe numbers were about a quarter too high, and absorption near the edge was often only half the measured."}, "notes": ["The onsets share the error of HSE06's gap. In our tests on 150 semiconductors to which it gave 1 to 4 eV, HSE06 missed the measured gap by 0.3 eV on average, and was up to about 1 eV too narrow in ionic ones."], "caution": "The crystal's structure or ground state is in some doubt; see the notes after the results.", "values": {"refractive_index_at_long_wavelengths": 2.73, "electronic_permittivity": 7.43, "refractive_index_at_589_nm": 2.74, "refractive_index_at_589_nm_by_polarisation": {"along a": 2.85, "along b": 2.58, "along c": 2.8}, "birefringence_at_long_wavelengths": 0.108, "birefringence_at_589_nm": 0.272, "abbe_number": null, "onset_of_direct_absorption_at_1_per_μm_eV": 1.53, "onset_above_band_gap_eV": 0.28, "onset_of_direct_absorption_at_10_per_μm_eV": 1.91, "direct_absorption_at_589_nm_per_μm": 10, "efficiency_of_an_ideal_solar_cell_0.5_μm_thick_by_direct_absorption_percent": 24.9}, "structure": {"cell": {"a": 6.097, "b": 14.47, "c": 6.094}, "sites": [["Rb", "4k", 0.25, 0.25, 0.2545], ["Mg", "2a", 0, 0, 0], ["Mg", "2b", 0, 0.5, 0], ["Mg", "2c", 0.5, 0, 0.5], ["Ge", "2d", 0, 0, 0.5], ["As", "8l", 0.2334, 0.1037, 0.7336]], "relaxed_in": "r²SCAN+rVV10", "starting_structure": "a calculated one, made by putting other elements into a structure from the Materials Project or the Crystallography Open Database and relaxing it with the learned potential PET-OMat"}, "ground_state": {"method": "r²SCAN+rVV10", "program": "dft", "energy_above_hull_meV_per_atom": 10, "magnetic_order": "none"}, "notes_on_the_results": {"notes": ["Every transition is moved up by 0.33 eV, which makes the least direct gap 1.44 eV, as in HSE06. The band gap in HSE06 is 1.25 eV, and without phonons nothing is absorbed between the two.", "The transition across r²SCAN+rVV10's least direct gap, at Γ, is allowed: its Kane energy 2|p|²/m is 1.44 eV, as a mean over polarisations (2.1 along a, 0.00 along b and 2.3 along c). That is summed over the 2 transitions within about 0.03 eV of the lowest. Another strong transition lies only 0.11 eV higher, and isn't counted.", "The polarisations' onsets lie close together: their spread, from where one reaches 1 per μm to where all do, is 0.05 eV.", "Up to 8 eV, the mean ε₂, smoothed by 0.1 eV, has peaks of 3.4 at 2.0 eV and 16 at 4.7 eV.", "Light of 589 nm lies above the direct gap, so the index there is the real part of a complex one, which we haven't tested and which can change fast with the wavelength. The mean index doesn't rise from 656 nm to 486, where it is 3.21 and 2.95, so it has no Abbe number.", "Sunlight (AM1.5G) offers 37.8 mA/cm² above the band gap of 1.25 eV, of which a film 500 nm thick on a mirror, with no reflection at its front, absorbs 28.7 by direct transitions. With only the radiative loss of a perfect absorber with that gap, a film's efficiency would be 24.9%.", "The remaining notes are on the crystal's structure and ground state.", "At its size, the gap in r²SCAN+rVV10 is typically 20 to 40% too narrow, by our tests, and can be under half the real one."]}, "run_times": {"this_property": ["HSE06 single point with band energies (10 atoms, 75 k-points, bands at 8 k-points): 22 s on 16 vCPUs (AMD EPYC).", "r²SCAN+rVV10 single point with independent-particle optics (10 atoms, 120 k-points, 60-point k-mesh for the optics, 110 bands, k·p interpolation between the k-points): 74 s on 4 vCPUs (Intel Xeon).", "r²SCAN+rVV10 single point with independent-particle optics (10 atoms, 120 k-points, 1 k-point for the optics, 16 empty bands): 47 s on 4 vCPUs (Intel Xeon).", "Together these used 14 vCPU-minutes."]}}